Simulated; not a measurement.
{"formula": "SrMgIrO6", "space_group": "P312", "property": "Mössbauer parameters", "of": {"nucleus": "193Ir"}, "method": {"name": "r²SCAN", "program": "dft", "known_error": "These runs use the DFT code's usual PAW data, as the ground state did."}, "notes": ["The hyperfine field rests on the calculated magnetic order, leaves out its orbital and dipolar parts, which can be as large, and isn't given as a value. It has hardly been tested at this nucleus, and may be several times off.", "Spin–orbit coupling is left out, which can move the gradients at and beside Ir. In our tests it moved some heavy elements' by next to nothing, and Bi's in Bi₂Se₃ by over half.", "The gradients are those of the magnetic state, whose order, uneven filling of the orbitals or slight distortion can give a site a gradient or an asymmetry that the structure's symmetry forbids.", "The gradient at Ir depends on how its open d shell is filled, which spin–orbit coupling, left out here, can change. In our tests on four salts of Fe with nearly degenerate d orbitals, the splittings were mostly 1.6 to 3 times too large.", "The remaining notes are on the crystal's structure and ground state.", "Without a U, r²SCAN can turn an insulating oxide or halide with moments into a metal.", "The magnetic orders were compared without spin–orbit coupling, which is strong on Ir, and can change which is lowest.", "r²SCAN can give a metal moments that are too large, or that the real one lacks, and can choose the wrong order."], "caution": "The crystal's structure or ground state is in some doubt; see the notes after the results.", "structure": {"cell": {"a": 5.207, "c": 5.3}, "sites": [["Sr", "1a", 0, 0, 0], ["Mg", "1d", "1/3", "2/3", 0.5], ["Ir", "1f", "2/3", "1/3", 0.5], ["O", "6l", 0.387, 0.0261, 0.7005]], "relaxed_in": "r²SCAN", "starting_structure": "a calculated one from the Alexandria database"}, "values": {"sites": {"Ir": {"isomer_shift_mm_per_s": 2.41, "quadrupole_splitting_mm_per_s": -1.0, "Vzz_1e21_V_per_m2": -6.49, "asymmetry": 0, "Vzz_axis": "along c", "contact_hyperfine_field_T": null}}}, "ground_state": {"method": "r²SCAN", "program": "dft", "energy_above_hull_meV_per_atom": 167, "magnetic_order": "ferromagnetic", "kind_of_order_is_decided_in_this_method": false}, "notes_on_the_results": {"notes": ["The parameters are for atoms at rest. Velocities are for the γ ray of 73 keV. The splitting has the sign of eQVzz, for the ground level's tabulated quadrupole moment Q of +751 mb (Stone, IAEA, INDC(NDS)-0833, 2021).", "At Ir the calculation gives a contact hyperfine field of −35.0 T, counted as positive along the crystal's net spin moment.", "By Löwdin's projections in the DFT code, Ir's d orbitals hold 6.34 electrons, and dxy + dx²−y² − (dxz + dyz)/2 − dz² is −0.06, with z along the axis of Vzz. These counts move charge from anions to cations, so they compare only between sites with like neighbours, and to about 0.03 electron. A positive imbalance makes Vzz more positive, but uneven p orbitals, which aren't counted, often outweigh it.", "The isomer shift is against Ir metal, from the density at the nucleus by a straight line that is fitted to the measured shifts of 7 sites. So few sites make the known error itself unsure, and five of them are complex ions, which we calculated in salts of our own choice.", "The remaining notes are on the crystal's structure and ground state.", "The magnetic order is undecided, since the lowest states are too close to rank with confidence.", "The Ir ions lie on a symmetry axis and, by a rough count from the net moment, may have their d level partly filled. Uniform strains that split it led to no clearly lower state, but no run started from a Jahn–Teller distortion that alternates from ion to ion. So r²SCAN could have missed a gap that needs such a distortion, or an order of the orbitals or charges.", "Spin–orbit coupling takes the ground state's density of states at the Fermi level from 0.30 to 0.40 per eV per atom."]}, "run_times": {"this_property": ["r²SCAN single point with electric field gradients (9 atoms, 16×16×16 k-mesh, spin-polarised): 51 s on 16 vCPUs (Intel Xeon).", "r²SCAN single point with electric field gradients on a coarser k-mesh as a check (9 atoms, 12×12×12 k-mesh, spin-polarised): 2.7 min on 4 vCPUs (Intel Xeon).", "r²SCAN single point (9 atoms, 1,440 k-points, spin-polarised): 44 s on 16 vCPUs (AMD EPYC).", "Together these used 36 vCPU-minutes."]}}